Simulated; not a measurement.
{"formula": "Ta2Ga", "space_group": "I4/mcm", "property": "relaxed structure and formation energy", "method": {"name": "r²SCAN", "program": "dft", "known_error": "On alloys and other crystals with few anions or none in our tests, it missed measured formation enthalpies by 0.05 eV per atom and volumes by 1.5% on average. Its competing phases and elements may have used one too. Put on one zero, their energies agreed within 0.13 meV per atom in nine of ten, but about one magnetic run in fifty ended in another state."}, "notes": ["A learned potential took the relaxation's first steps, and DFT finished it. No distortion of lower symmetry was looked for, except any that an order of spins or orbitals brings, so the crystal may be unstable against one.", "The values with spin–orbit coupling rest on a further run, with no atom moved. All the others leave it out.", "The hull is built from a list of measured and predicted phases of these elements, in the same method. Most of those were relaxed by a learned potential and then loosely by DFT, which in a few left the potential's cell as it was.", "In our tests the cohesive energies of 22 transition metals missed by 0.4 eV per atom on average, and a compound carries its elements' errors in proportion.", "The states at the Fermi level are averaged over about 0.1 eV.", "The formation energy is relative to bcc Ta and α-Ga."], "structure": {"cell": {"a": 6.277, "c": 5.102}, "sites": [["Ta", "8h", 0.1567, 0.6567, 0], ["Ga", "4a", 0, 0, 0.25]], "relaxed_in": "r²SCAN", "before_relaxation": {"source": "a calculated one from the Open Quantum Materials Database", "space_group": "I4/mcm", "cell": {"a": 6.295, "c": 5.141}, "sites": [["Ta", "8h", 0.1564, 0.6564, 0], ["Ga", "4a", 0, 0, 0.25]]}}, "values": {"formation_energy_eV_per_atom": -0.308, "energy_above_hull_meV_per_atom": 0, "cohesive_energy_eV_per_atom": 6.56, "band_gap_eV": 0.0, "states_at_fermi_level_per_eV_per_atom": 0.46, "unenhanced_sommerfeld_coefficient_mJ_per_K2_per_mol_of_atoms": 1.09, "density_g_per_cm3": 14.26, "volume_Å3_per_atom": 16.75, "magnetic_order": "none", "formation_energy_with_spin_orbit_eV_per_atom": -0.317, "band_gap_with_spin_orbit_eV": 0.0, "states_at_fermi_level_with_spin_orbit_per_eV_per_atom": 0.51, "dimensions_of_bonding": 3, "is_polar": false, "nearest_neighbours_Å": {"Ga–Ga": 2.55, "Ta–Ga": 2.69}, "neighbours": {"Ta": "4 Ga at 2.69 Å and 11 Ta at 2.78 to 3.35 Å", "Ga": "2 Ga at 2.55 Å and 8 Ta at 2.69 Å"}, "lowest_mixture_of_other_formulas": [{"formula": "Ta3Ga2", "space_group": "P4/mbm", "share_of_atoms": 0.833, "formation_energy_eV_per_atom": -0.364, "structure_is_from": "the Materials Project"}, {"formula": "Ta", "space_group": "P-42_1m", "share_of_atoms": 0.167, "formation_energy_eV_per_atom": -0.01, "lies_below_the_elements_reference": true, "structure_is_from": "the Materials Project"}], "energy_above_that_mixture_meV_per_atom": -3}, "notes_on_the_results": {"notes": ["Learned potentials relaxed some other structures of this formula and put them higher, and DFT didn't calculate them, so one may still be lower. The nearest is in space group P4_2/mnm, and is estimated to lie about 45 meV per atom higher.", "The relaxed crystal is itself among the listed phases, one from OQMD.", "No lower state came from starting with parallel spins."]}, "run_times": {"relaxation_and_ground_state": ["The learned potential PET-MAD, first guess at the structure, which DFT may not use (6 atoms): 11 s on 4 vCPUs (Intel Xeon).", "r²SCAN single point, 5 runs (6 atoms): from 3 s (7×7×7 k-mesh, light settings) to 11 s (7×7×7 k-mesh, spin-polarised, light settings) on 4 vCPUs (Intel Xeon), summing to 35 s.", "r²SCAN relaxation, 2 runs (6 atoms): 7 s (360 k-points, 5 steps) and 17 s (864 k-points, 4 steps) on 4 vCPUs.", "r²SCAN single point with band energies (6 atoms, 8×8×8 k-mesh, bands at 216 k-points): 26 s on 4 vCPUs (Intel Xeon Platinum 8259CL).", "r²SCAN single point with density of states (6 atoms, 6×6×6 k-mesh, 12×12×12 k-mesh for the density of states): 13 s on 4 vCPUs (Intel Xeon Platinum 8375C).", "r²SCAN+SOC single point with density of states (6 atoms, 6×6×6 k-mesh, 12×12×12 k-mesh for the density of states): 30 s on 4 vCPUs (Intel Xeon 6975P-C).", "Together these used 9.3 vCPU-minutes."]}}